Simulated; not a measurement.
{"formula": "Cu3ZrSe4", "space_group": "P-43m", "property": "plasma frequency and Fermi velocity", "method": {"name": "r²SCAN", "program": "The DFT code and BoltzTraP2 26.3.1", "known_error": "In our tests on 28 metals, its plasma frequencies missed the measured ones by 13% in the median and were mostly too high, most of all in the magnets Fe and FeSn, at 1.7 and 2.6 times the measured."}, "notes": ["BoltzTraP2 interpolated the bands from 140 irreducible k-points. The sums over the Fermi surface are at 300 K, without spin–orbit coupling. The plasma frequency is Drude's, unscreened. All electrons are taken to have one mean free path λ, which isn't calculated. Correlations that make electrons heavier are left out."], "structure": {"cell": {"a": 5.705}, "sites": [["Cu", "3c", 0, 0.5, 0.5], ["Zr", "1b", 0.5, 0.5, 0.5], ["Se", "4e", 0.2434, 0.2434, 0.2434]], "relaxed_in": "r²SCAN", "starting_structure": "a calculated one from the Alexandria database"}, "values": {"plasma_frequency_eV": 2.18, "rms_fermi_velocity_1e5_m_per_s": 2.04, "resistivity_times_mean_free_path_1e-16_ohm_m2": 22.2}, "ground_state": {"method": "r²SCAN", "program": "dft", "energy_above_hull_meV_per_atom": 88, "magnetic_order": "none"}, "notes_on_the_results": {"notes": ["On their own k-mesh, these sums have 1.02 states per eV and atom at the Fermi level."]}, "run_times": {"this_property": ["r²SCAN single point with band energies, 3 runs (8 atoms, 256 k-points): from 12 s (bands at 28 k-points) to 30 s (bands at 140 k-points) on 4 vCPUs (AMD EPYC), summing to 59 s.", "r²SCAN single point with band energies, 2 runs (8 atoms, 256 k-points, bands at 320 k-points): 23 to 25 s each on 16 vCPUs (AMD EPYC).", "BoltzTraP2, band interpolation and Boltzmann transport, 3 runs (8 atoms, 3 bands): from 3 s (28 irreducible k-points) to 3 s (140 irreducible k-points) on 4 vCPUs (AMD EPYC), summing to 9 s.", "Together these used 17 vCPU-minutes."]}}